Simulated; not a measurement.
{"formula": "BN", "space_group": "P6_3/mmc", "property": "a dopant's or impurity's charge states, levels and formation energy", "of": {"defect": "As on B's site"}, "series": ["Guests on B's site in BN (P6_3/mmc)", "As on B's site in different crystals"], "results": {"r²SCAN+rVV10": {"method": {"name": "r²SCAN+rVV10 supercell at one k-point, searched from several starting structures in PBEsol, corrected for its size, and set against HSE06's band edges, with the energies of the states that are stable or nearly so from a larger supercell of 200 atoms", "program": "VASP 6.6.1 for the supercells and the alignment of the band edges, and our DFT code for the host's permittivities, gap in HSE06 and competing phases, with our own scripts for the search, the relaxations and the size correction", "known_error": "As it's run here, against 16 measured levels of s and p elements on a site (12 in Si or Ge), this method was 0.09 eV off on average, or 7% of the gap (34% at worst), where guessing mid-gap is 31% off. That passed our mark. It gave no value for 2 more. The tests of the method as it's run here weren't blind: the calculation, and our rules for which values count, were refined after results on those cases had been seen, though nothing was fitted to them. Formation energies were checked only for 8 interstitial 3d metals in Si, and were 0.43 eV (16%) from measured ones on average, and mostly too low.", "formation_energies": "They are VASP's, all lowered by 0.03 eV, which is our DFT code's difference from it on single points at a charge of 0, each with its own elements. That is because VASP's PAW files here are lighter."}, "values": {"host_band_gap_in_HSE06_eV": 5.51, "stable_charges": [2, 1, 0, -2], "transition_levels": [{"charges": "+2/+1", "above_valence_band_eV": 0.43, "below_conduction_band_eV": 5.08}, {"charges": "+1/0", "above_valence_band_eV": 0.86, "below_conduction_band_eV": 4.65}, {"charges": "0/-2", "above_valence_band_eV": 5.12, "below_conduction_band_eV": 0.39}], "formation_energy_with_fermi_level_at_valence_band_top_eV": {"+2": 2.08, "+1": 2.51, "0": 3.37, "-1": 8.79, "-2": 13.61}, "formation_energy_with_fermi_level_in_mid_gap_eV": 3.37, "growth_for_these_energies": {"favours_the_defect": "most", "chemical_potentials_from_elements_at_0_K_eV": {"As": 0.0, "B": -1.77}, "in_equilibrium_with": ["elemental As", "N₂ gas at 1000 K and 1 bar"]}, "unpaired_electrons": {"+2": 0, "+1": 1, "0": 0, "-2": 0}, "capture_of_a_carrier": {"charge_before": 1, "captures": "electron", "zero_phonon_line_eV": 4.65, "relaxation_energy_eV": 0.72, "mean_phonon_energy_meV": 94, "huang_rhys_factor": 7.7, "classical_barrier_to_nonradiative_capture_eV": 5.34, "emission_peak_if_radiative_eV": 3.93, "emission_width_at_300_K_eV": 0.63}}, "bader_charges": {"method": "Bader's partition of r²SCAN+rVV10's density in our DFT code, on VASP's structures and spins, in units of e. They are usually much smaller than formal charges.", "by_the_cell's_charge": {"+2": {"guest": 2.42, "atom_that_it_replaces": 2.31, "nearest_neighbours": [{"element": "N", "count": 4, "mean_charge": -1.99, "in_the_perfect_crystal": -2.31}]}, "+1": {"guest": 1.85, "atom_that_it_replaces": 2.31, "nearest_neighbours": [{"element": "N", "count": 3, "mean_charge": -1.97, "in_the_perfect_crystal": -2.31}]}, "0": {"guest": 1.58, "atom_that_it_replaces": 2.31, "nearest_neighbours": [{"element": "N", "count": 3, "mean_charge": -2.07, "in_the_perfect_crystal": -2.31}]}, "−2": {"guest": 0.71, "atom_that_it_replaces": 2.31, "nearest_neighbours": [{"element": "B", "count": 1, "mean_charge": 1.99, "in_the_perfect_crystal": 2.31}, {"element": "N", "count": 2, "mean_charge": -2.08, "in_the_perfect_crystal": -2.31}]}}}, "second_code": {"method": "Our DFT code repeated the stable states in r²SCAN+rVV10 as single points on VASP's structures and spins, with its own PAW files and its own energies of the elements. It then searched each for a lower electronic state, with the spin free and the atoms held. The structures, the band edges, any change in a larger supercell and any hydrogen-like estimate are taken from the first calculation, so those aren't checked.", "levels_above_valence_band": {"(+2/+1)": {"VASP_eV": 0.43, "dft_eV": 0.46, "difference_as_percent_of_the_gap": 0.6}, "(+1/0)": {"VASP_eV": 0.86, "dft_eV": 0.89, "difference_as_percent_of_the_gap": 0.5}, "(0/−2)": {"VASP_eV": 5.12, "dft_eV": 5.13, "difference_as_percent_of_the_gap": 0.1}}, "formation_energy_from_the_elements_in_mid_gap": {"VASP_eV": 5.17, "dft_eV": 5.15, "difference_as_percent": -0.5}, "search_by_charge": {"+2": "It found no state more than 0.05 eV lower.", "+1": "It found no state more than 0.05 eV lower.", "0": "It found no state more than 0.05 eV lower.", "−2": "It found no state more than 0.05 eV lower."}}, "g0w0": {"method": "Our DFT code ran G₀W₀ from r²SCAN, without spin–orbit coupling, on the host's own cell, with a k-mesh of 6×6×2, and on the defect's closed shells, with the supercell's 96 sites and one k-point. A closed shell's quasiparticle gives the level with the atoms held, and our own code corrects that for the cell's size, taking its charge as a point. VASP's energy of the relaxation that follows is added where an electron leaves, and subtracted where one arrives. A level that takes several electrons at once is the mean of its steps. These levels weren't converged in the cell's size or checked against measurements, and a d or f level can depend strongly on the functional from which G₀W₀ starts.", "host's_gap_eV": 6.34, "levels": {"(+2/+1)": {"r²SCAN+rVV10's_level_as_percent_of_HSE06's_gap": 8, "G₀W₀'s_level_above_its_valence_band_eV": 0.78, "as_percent_of_its_gap": 12, "steps": [{"from_charge": 2, "to_charge": 1, "G₀W₀'s_level_with_the_atoms_held_eV": 3.13, "r²SCAN+rVV10's_relaxation_energy_eV": 2.34, "change_in_a_larger_supercell_eV": -0.01}]}, "(+1/0)": {"r²SCAN+rVV10's_level_as_percent_of_HSE06's_gap": 16, "G₀W₀'s_level_above_its_valence_band_eV": 0.98, "as_percent_of_its_gap": 15, "steps": [{"from_charge": 0, "to_charge": 1, "G₀W₀'s_level_with_the_atoms_held_eV": 0.53, "r²SCAN+rVV10's_relaxation_energy_eV": 0.47, "change_in_a_larger_supercell_eV": -0.02}]}, "(0/−2)": {"r²SCAN+rVV10's_level_as_percent_of_HSE06's_gap": 93, "G₀W₀'s_level_above_its_valence_band_eV": 5.61, "as_percent_of_its_gap": 89, "steps": [{"from_charge": 0, "to_charge": -1, "G₀W₀'s_level_with_the_atoms_held_eV": 6.33, "r²SCAN+rVV10's_relaxation_energy_eV": 0.28, "change_in_a_larger_supercell_eV": -0.03}, {"from_charge": -2, "to_charge": -1, "G₀W₀'s_level_with_the_atoms_held_eV": 3.99, "r²SCAN+rVV10's_relaxation_energy_eV": 1.51, "change_in_a_larger_supercell_eV": -0.31}]}}}}, "HSE06": {"method": {"name": "HSE06 supercell at one k-point, with the atoms relaxed from where r²SCAN+rVV10 left them after a search in PBEsol, and corrected for its size, with r²SCAN+rVV10's changes of energy in a larger supercell of 200 atoms", "program": "Our DFT code, after the semilocal runs in VASP 6.6.1, with our own scripts for the search, the relaxations and the size correction", "known_error": "As it's run here, against 18 measured levels of s and p elements on a site (13 in Si or Ge), this method was 0.08 eV off on average, or 9% of the gap (36% at worst), and mostly too high, where guessing mid-gap is 32% off. That passed our mark. The tests of the method as it's run here weren't blind: the calculation, and our rules for which values count, were refined after results on those cases had been seen, though nothing was fitted to them."}, "values": {"host_band_gap_eV": 5.51, "stable_charges": [2, 1, 0, -2], "transition_levels": [{"charges": "+2/+1", "above_valence_band_eV": 0.62, "below_conduction_band_eV": 4.89}, {"charges": "+1/0", "above_valence_band_eV": 0.85, "below_conduction_band_eV": 4.66}, {"charges": "0/-2", "above_valence_band_eV": 5.19, "below_conduction_band_eV": 0.32}], "capture_of_a_carrier": {"charge_before": 1, "captures": "electron", "zero_phonon_line_eV": 4.66, "relaxation_energy_eV": 0.84, "mean_phonon_energy_meV": 94, "huang_rhys_factor": 9.0, "classical_barrier_to_nonradiative_capture_eV": 4.31, "emission_peak_if_radiative_eV": 3.82, "emission_width_at_300_K_eV": 0.68}}}, "DD-RSH-CAM": {"method": {"name": "DD-RSH-CAM supercell at one k-point, with the atoms relaxed from where r²SCAN+rVV10 left them after a search in PBEsol, and corrected for its size, with r²SCAN+rVV10's changes of energy in a larger supercell of 200 atoms", "program": "Our DFT code, after the semilocal runs in VASP 6.6.1, with our own scripts for the search, the relaxations and the size correction", "known_error": "As it's run here, against 16 measured levels of s and p elements on a site (13 in Si or Ge), this method was 0.10 eV off on average, or 10% of the gap (42% at worst), and mostly too high, where guessing mid-gap is 31% off. That passed our mark. It gave no value for 2 more. The tests of the method as it's run here weren't blind: the calculation, and our rules for which values count, were refined after results on those cases had been seen, though nothing was fitted to them."}, "values": {"host_band_gap_eV": 6.73, "stable_charges": [2, 1, 0, -2], "transition_levels": [{"charges": "+2/+1", "above_valence_band_eV": 1.37, "below_conduction_band_eV": 5.36}, {"charges": "+1/0", "above_valence_band_eV": 1.59, "below_conduction_band_eV": 5.14}, {"charges": "0/-2", "above_valence_band_eV": 6.08, "below_conduction_band_eV": 0.65}], "capture_of_a_carrier": {"charge_before": 1, "captures": "electron", "zero_phonon_line_eV": 5.14, "relaxation_energy_eV": 0.94, "mean_phonon_energy_meV": 94, "huang_rhys_factor": 10.0, "classical_barrier_to_nonradiative_capture_eV": 4.69, "emission_peak_if_radiative_eV": 4.2, "emission_width_at_300_K_eV": 0.72}}}}, "agreement": "The functionals r²SCAN+rVV10, HSE06 and DD-RSH-CAM agree that this defect can turn positive (a donor level) or negative (an acceptor level), and that it is stable at a charge of +2, +1, 0 and −2. A level counts here however deep it is, and needn't dope the crystal. Of the levels that can be compared, (+2/+1) differs most: r²SCAN+rVV10, HSE06 and DD-RSH-CAM put it 8%, 11% and 20% of the way up their gaps, and differ by 12% of the gap. These results aren't independent: the hybrids start from r²SCAN+rVV10's structures and spins, or from each other's, and try no other charge, and r²SCAN+rVV10 takes HSE06's band edges.", "formation_energy_from_the_elements_in_mid_gap": {"about": "The guest comes from its element at 0 K, and any atom that it replaces returns to its own, so no compound limits their chemical potentials. The Fermi level is in the middle of HSE06's gap, and each method has its own lowest charge there. The elements have r²SCAN's structures and magnetic orders in each method, but for weak moments and moves worth under 0.05 eV, and any change that r²SCAN found in a larger supercell is added in each. Unless it's noted otherwise, the r²SCAN and rev-vdW-DF2 values are VASP's, shifted by our DFT code's difference from it on single points in r²SCAN. The HSE06 value comes from the same code and supercells as its levels, with no dispersion forces. The rev-vdW-DF2 value comes from single points in VASP on r²SCAN's structures and spins, at each charge within 0.5 eV of the lowest in r²SCAN. HSE06's and rev-vdW-DF2's formation energies haven't been checked against measurements.", "r²SCAN+rVV10": {"program": "VASP, shifted towards our DFT code", "charge": 0, "energy_eV": 5.15}, "HSE06": {"program": "our DFT code", "charge": 0, "energy_eV": 5.29, "by_charge_with_fermi_level_at_valence_band_top_eV": {"+2": 3.82, "+1": 4.44, "0": 5.29, "−2": 15.67}}, "rev-vdW-DF2": {"program": "VASP, shifted towards our DFT code", "charge": 0, "energy_eV": 5.12}, "agreement": {"on_the_sign": "they agree", "spread_eV": 0.17, "spread_as_percent_of_the_mean_size": 3}}, "explaining_quantities": {"about": "These are for the first supercell, and the charges that came out stable, except those whose energy is only an estimate. Each functional relaxes from the last one's structure, and stops once it's predicted to gain under 8 meV more (16 in r²SCAN, after its first step), so distances may be a few hundredths of an Å off its own minimum, or still the last one's. One k-point can split bonds that should be equal, by as much as 6% for a soft centre in a narrow gap, and so a splitting of that size doesn't show a real distortion. A guest's move off its site may be false too. Orbitals are Kohn–Sham ones at the supercell's one k-point, which misses the band edges, and count from that functional's own valence-band top with no correction for the cell's charge, so they aren't transition levels. The nearest atoms needn't all be bonded.", "host_band_edges_on_r²SCAN+rVV10's_structure_with_the_mean_potentials_aligned": {"r²SCAN+rVV10": {"valence_band_top_eV": 0.0, "conduction_band_bottom_eV": 4.76}, "HSE06": {"valence_band_top_eV": -0.55, "conduction_band_bottom_eV": 4.96}}, "host_static_permittivity_in_r²SCAN_principal_values": [3.2, 6.3, 6.3], "r²SCAN+rVV10": {"moments_and_shares": "within VASP's atomic spheres", "nearest_atoms_of_the_replaced_atom_Å": {"N": [1.44, 1.44, 1.44]}, "by_charge": {"+2": {"nearest_atoms_Å": {"N": [1.7, 1.7, 1.71, 2.02]}, "guest_off_its_site_Å": 0.83, "largest_move_of_a_host_atom_Å": 0.41, "the_cell's_moment_μB": 0, "highest_filled_orbital": {"eV": -0.17, "percent_on_the_guest": 0}, "lowest_empty_orbital": {"eV": 2.86, "percent_on_the_guest": 36}}, "+1": {"nearest_atoms_Å": {"N": [1.76, 1.76, 1.76]}, "guest_off_its_site_Å": 0.76, "largest_move_of_a_host_atom_Å": 0.29, "the_cell's_moment_μB": 1, "moment_on_the_guest_μB": 0.22, "highest_filled_orbital": {"eV": 0.12, "percent_on_the_guest": 24}, "lowest_empty_orbital": {"eV": 0.98, "percent_on_the_guest": 32}}, "0": {"nearest_atoms_Å": {"N": [1.81, 1.81, 1.82]}, "guest_off_its_site_Å": 0.76, "largest_move_of_a_host_atom_Å": 0.49, "the_cell's_moment_μB": 0, "highest_filled_orbital": {"eV": 0.57, "percent_on_the_guest": 27}, "lowest_empty_orbital": {"eV": 4.72, "percent_on_the_guest": 18}}, "-2": {"nearest_atoms_Å": {"N": [1.86, 1.88], "B": [2.24]}, "guest_off_its_site_Å": 1.09, "largest_move_of_a_host_atom_Å": 1.16, "the_cell's_moment_μB": 0, "highest_filled_orbital": {"eV": 2.43, "percent_on_the_guest": 40}, "lowest_empty_orbital": {"eV": 4.97, "percent_on_the_guest": 13}}}}, "HSE06": {"moments_and_shares": "Hirshfeld's and Voronoi's, in our DFT code", "nearest_atoms_of_the_replaced_atom_Å": {"N": [1.44, 1.44, 1.44]}, "by_charge": {"+2": {"nearest_atoms_Å": {"N": [1.71, 1.71, 1.71, 1.98]}, "guest_off_its_site_Å": 0.84, "largest_move_of_a_host_atom_Å": 0.45, "the_cell's_moment_μB": 0, "highest_filled_orbital": {"eV": -0.17, "percent_on_the_guest": 0}, "lowest_empty_orbital": {"eV": 3.95, "percent_on_the_guest": 25}}, "+1": {"nearest_atoms_Å": {"N": [1.75, 1.74, 1.75]}, "guest_off_its_site_Å": 0.72, "largest_move_of_a_host_atom_Å": 0.22, "the_cell's_moment_μB": 1, "moment_on_the_guest_μB": 0.34, "highest_filled_orbital": {"eV": 0.25, "percent_on_the_guest": 25}, "lowest_empty_orbital": {"eV": 1.93, "percent_on_the_guest": 34}}, "0": {"nearest_atoms_Å": {"N": [1.81, 1.81, 1.81]}, "guest_off_its_site_Å": 0.74, "largest_move_of_a_host_atom_Å": 0.45, "the_cell's_moment_μB": 0, "highest_filled_orbital": {"eV": 0.71, "percent_on_the_guest": 27}, "lowest_empty_orbital": {"eV": 5.53, "percent_on_the_guest": 13}}, "-2": {"nearest_atoms_Å": {"N": [1.87, 1.89], "B": [2.23]}, "guest_off_its_site_Å": 1.08, "largest_move_of_a_host_atom_Å": 1.14, "the_cell's_moment_μB": 0, "highest_filled_orbital": {"eV": 2.59, "percent_on_the_guest": 35}, "lowest_empty_orbital": {"eV": 5.74, "percent_on_the_guest": 9}}}}, "DD-RSH-CAM": {"moments_and_shares": "Hirshfeld's and Voronoi's, in our DFT code", "nearest_atoms_of_the_replaced_atom_Å": {"N": [1.44, 1.44, 1.44]}, "by_charge": {"+2": {"nearest_atoms_Å": {"N": [1.7, 1.7, 1.7, 1.98]}, "guest_off_its_site_Å": 0.82, "largest_move_of_a_host_atom_Å": 0.47, "the_cell's_moment_μB": 0, "highest_filled_orbital": {"eV": -0.17, "percent_on_the_guest": 0}, "lowest_empty_orbital": {"eV": 5.27, "percent_on_the_guest": 24}}, "+1": {"nearest_atoms_Å": {"N": [1.73, 1.74, 1.74]}, "guest_off_its_site_Å": 0.68, "largest_move_of_a_host_atom_Å": 0.2, "the_cell's_moment_μB": 1, "moment_on_the_guest_μB": 0.36, "highest_filled_orbital": {"eV": 0.32, "percent_on_the_guest": 27}, "lowest_empty_orbital": {"eV": 3.27, "percent_on_the_guest": 36}}, "0": {"nearest_atoms_Å": {"N": [1.8, 1.8, 1.8]}, "guest_off_its_site_Å": 0.71, "largest_move_of_a_host_atom_Å": 0.41, "the_cell's_moment_μB": 0, "highest_filled_orbital": {"eV": 0.92, "percent_on_the_guest": 30}, "lowest_empty_orbital": {"eV": 6.76, "percent_on_the_guest": 12}}, "-2": {"nearest_atoms_Å": {"N": [1.85, 1.88], "B": [2.26]}, "guest_off_its_site_Å": 1.06, "largest_move_of_a_host_atom_Å": 1.13, "the_cell's_moment_μB": 0, "highest_filled_orbital": {"eV": 2.89, "percent_on_the_guest": 37}, "lowest_empty_orbital": {"eV": 6.97, "percent_on_the_guest": 9}}}}}, "structure": {"host": {"relaxed_in": "r²SCAN+rVV10", "relaxed_by": "our DFT code", "cell": {"a": 2.501, "c": 6.529}, "sites": [["B", "2c", "1/3", "2/3", 0.25], ["N", "2d", "1/3", "2/3", 0.75]], "starting_structure": "a measured one from the Crystallography Open Database"}, "defect_in_r²SCAN+rVV10": {"supercell_vectors_Å": [[3.751, -6.497, 6.529], [-7.502, 0.0, 6.529], [-5.001, -8.662, 0.0]], "the_16_nearest_atoms_from_the_guest_by_charge_Å": {"+2": [["N", 1.39, -0.81, 0.56], ["N", -0.01, 1.6, 0.57], ["N", -1.4, -0.81, 0.56], ["N", -0.01, 0.0, -2.02], ["B", 1.29, 2.23, 0.77], ["B", 2.58, 0.0, 0.74], ["B", -1.29, -2.24, 0.76], ["B", 1.29, -2.25, 0.75], ["B", -1.31, 2.23, 0.75], ["B", -2.59, 0.01, 0.75], ["B", 1.3, -0.75, -2.35], ["B", -0.01, 1.5, -2.36], ["B", -1.31, -0.75, -2.36], ["N", 2.5, 1.44, 0.75], ["N", 0.0, -2.89, 0.75], ["N", -2.51, 1.44, 0.73]], "+1": [["N", -0.01, 1.58, 0.78], ["N", -1.38, -0.79, 0.76], ["N", 1.37, -0.8, 0.78], ["B", 1.28, 2.21, 0.84], ["B", 2.57, 0.0, 0.81], ["B", -1.29, -2.22, 0.82], ["B", 1.28, -2.23, 0.8], ["B", -2.58, 0.0, 0.79], ["B", -1.3, 2.22, 0.81], ["N", -0.01, 0.0, -2.79], ["N", 2.5, 1.44, 0.78], ["N", 0.0, -2.89, 0.76], ["N", -2.51, 1.45, 0.74], ["B", 1.26, -0.73, -2.7], ["B", -0.01, 1.46, -2.71], ["B", -1.27, -0.73, -2.71]], "0": [["N", -1.36, -0.78, 0.91], ["N", -0.02, 1.55, 0.93], ["N", 1.34, -0.78, 0.94], ["B", 1.25, 2.2, 0.92], ["B", 2.54, -0.01, 0.9], ["B", 1.27, -2.2, 0.88], ["B", -1.29, -2.2, 0.89], ["B", -2.56, -0.01, 0.87], ["B", -1.28, 2.21, 0.89], ["N", 2.49, 1.44, 0.83], ["N", -0.01, 0.0, -3.0], ["N", -0.01, -2.89, 0.81], ["N", -2.51, 1.44, 0.79], ["B", 1.23, -0.72, -2.8], ["B", -0.01, 1.44, -2.8], ["B", -1.26, -0.72, -2.81]], "-2": [["N", -1.04, -0.76, -1.34], ["N", 1.58, -0.77, -0.65], ["B", -0.88, -0.71, 1.93], ["N", 0.29, 0.0, 2.62], ["B", -2.25, -0.01, -1.41], ["B", -1.0, -2.17, -1.17], ["N", 0.29, 1.7, -2.18], ["B", 1.53, -2.18, -0.87], ["B", -0.94, 2.2, -1.58], ["B", 0.28, 1.43, 2.48], ["B", 2.75, -0.01, -1.0], ["B", 1.52, -0.72, 2.49], ["N", -2.21, 1.45, -1.45], ["N", -2.21, 0.0, 2.05], ["B", 1.49, 2.19, -1.52], ["N", 0.27, -2.89, -0.98]]}}}, "notes": {"on all the methods": ["Charges from +2 to −4 were calculated, in a supercell of 96 atoms whose images lie 9.9 Å apart. There, at one mean-value k-point, away from Γ, VASP relaxed 67 defect structures with PBEsol, and then, with r²SCAN+rVV10, the best at each charge that the defect held. A relaxation stops, often at its first step in the second functional, once it is predicted to gain under 4 meV more in the first or 8 meV in the second (16 after its first step), and that gain is counted. One that runs out of steps may have up to 50 meV left. The size correction (after Kumagai and Oba) uses a static permittivity of 3.2 to 6.3 by axis. Of the structures in PBEsol, 36 began from random distortions, at charges of +2, +1, 0, −1 and −2. Where PBEsol left other forms near the best there, the lowest few were relaxed in r²SCAN+rVV10 too. Last, nine in PBEsol began from the best structure of a nearby charge. That stage found no clearly lower state that is counted.", "Each layer's mean position in its plane was held, since in a supercell one defect can make whole layers slide, as it couldn't in a large crystal.", "Only the nearest neighbours are listed, so longer bonds may be left out.", "Every value leaves out spin–orbit coupling, which in r²SCAN+rVV10 hardly changes the host's gap.", "The host was relaxed with its symmetry kept. On a coarser k-mesh that both codes took, VASP's gap with the supercell's PAW files differs from our DFT code's in HSE06 by −0.008 eV (−0.1%), and in DD-RSH-CAM by −0.008 eV (−0.1%).", "DD-RSH-CAM's share of exact exchange comes from the electronic permittivity in r²SCAN, and wasn't made self-consistent. Fitted to the screening in the random-phase approximation on r²SCAN's bands, its inverse range is 1.42 Å⁻¹.", "The search can still miss a lower structure. In 91 settled defects of a random sample, twelve further random starting structures at each charge that they held lowered the least energy at some Fermi level by over 0.1 eV in 11, in r²SCAN's first supercell. The median of those falls was 0.4 eV (17% of the gap), and the largest 1.9 eV. Counting unstable charges too, 27 of 424 states fell by over 0.1 eV. This record's values include no such further random structures.", "To scale any error here, 0.1 eV is 1.8% of this crystal's gap in HSE06. The tests and other runs of ours that the methods' notes cite mostly used earlier builds of the programs."], "on r²SCAN+rVV10": ["Aligned by the mean electrostatic potential, HSE06's valence-band top lies 0.55 eV below r²SCAN+rVV10's, and its conduction-band bottom 0.21 eV above r²SCAN+rVV10's, whose gap is 4.76 eV with the supercell's settings. Unless it is said below, a deep level stays put while those edges move, so its depth changes by that edge's shift.", "With r²SCAN+rVV10, VASP also relaxed the states that are stable or nearly so in a larger supercell, of 200 atoms whose images lie 12.5 Å apart, and corrected them likewise. That changed their energies by 0.00 eV at +2, −0.02 eV at +1, −0.04 eV at 0, −0.06 eV at −1 and −0.37 eV at −2. The results include those changes, while the structures and the relaxation that follows a capture are the first cell's. Any other charge takes the change of the nearest one that was repeated. Counting from the valence-band top, the first cell alone gave (+2/+1) at 0.44 eV; (+1/0) at 0.88 eV; (0/−2) at 5.29 eV. A still larger cell might move (0/−2) by up to as much again, either way.", "The level (0/−2) takes more than one electron at once (negative U), and there the charge −1 lies 0.30 eV higher.", "At a charge of +2, it has 4 N at 1.70 to 2.02 Å, where B had 3 N at 1.44 Å, and lies 0.8 Å off the site. At a charge of +1, with one unpaired electron and 86% of the atoms' spin on one As and four N, it has 3 N at 1.76 Å, where B had 3 N at 1.44 Å, and lies 0.8 Å off the site. At a charge of 0, it has 3 N at 1.81 Å, where B had 3 N at 1.44 Å, and lies 0.8 Å off the site. At a charge of −2, it has 2 N at 1.87 Å and 1 B at 2.24 Å, where B had 3 N at 1.44 Å (of which 1 N is now 2.78 Å away), and lies 1.1 Å off the site, and one N atom has moved 1.2 Å off its site.", "At a charge of +1 the defect can capture an electron from the conduction-band bottom, which frees 4.65 eV. The atoms then move, by 1.9 amu^½ Å in mass-weighted distance, and give 0.72 eV to phonons, so the emission peaks at 3.93 eV. Of that relaxation, 0.13 eV is the correction for the cell's size, mostly for the ions' polarisation beyond it. The motion and its forces are only those within the cell. By the forces that set off that motion, the phonons' mean energy is 94 meV, and so the Huang–Rhys factor is 7.7. That makes the band 0.61 eV wide at half its height in the cold, and 0.63 eV at 300 K. The two states' parabolas cross 5.3 eV up, which is the classical barrier to capture without light. Any error in HSE06's gap passes into these energies. Stiff modes rule the phonons' mean energy, so the Huang–Rhys factor is a lower bound. In our tests of an earlier version of this method in GaN, emission peaks were 0.15 to 0.9 eV too low, or 4 to 26% of its gap.", "With the Fermi level at the valence-band top, the formation energy is 20.31 eV at a charge of −3 and 26.37 eV at −4. By these runs those charges are never stable, and in a larger cell the defect may not keep them.", "N₂ is taken as no richer than at 1000 K and 1 bar, and all else is at 0 K.", "The supercell's shape and volume were held, and the strain around this As reaches its images, so the formation energies may be too high or too low.", "The size correction reaches 1.8 eV in the first supercell, so the energy at a charge of +2 is less sure. The level (+2/+1) lies inside r²SCAN's own valence band, and would leave the gap if it moved with that edge to HSE06's. HSE06 often makes so wide a gap too narrow, by a few tenths of an eV or, in the widest, by over 2 eV, so levels may lie further from one edge or both than is given, and one just inside the true gap may be missed. The edges' error also passes into the formation energies of charged states, and of those with a shallow or localised carrier.", "The chemical potentials rest on energies at 0 K in r²SCAN+rVV10, by our DFT code, of the elements, the host and any competing phases, each relaxed within its symmetry and searched for lower magnetic states in small cells. Those phases were picked from lists of known and predicted crystals by earlier calculations and learned potentials' estimates, so one may have been missed. Unmeasured cells that seem to be only the host with a little of the guest weren't counted."], "on HSE06": ["Our DFT code then relaxed the perfect cell and seven of the defect's structures in HSE06, on the same lattice but without dispersion forces. The perfect cell's atoms hardly moved. The valence-band top is the perfect cell's highest level, moved by HSE06's step from its k-point to the true top, and the gap of 5.5 eV is HSE06's by our DFT code.", "At each structure's end our DFT code searched for a lower electronic state, with the net spin free. The atoms were held in that search, so it can miss a state that is lower only once they have moved. For the states that count it found none more than 0.03 eV lower.", "With r²SCAN+rVV10, VASP also relaxed the states that are stable or nearly so in a larger supercell, of 200 atoms whose images lie 12.5 Å apart, and corrected them likewise. That changed their energies by 0.00 eV at +2, −0.02 eV at +1, −0.04 eV at 0, −0.06 eV at −1 and −0.37 eV at −2. HSE06 wasn't run in that cell, and its energies at those charges are given the same changes. A still larger cell might move a level by up to as much again, either way. Any other charge takes the change of the nearest one that was repeated.", "As the Fermi level rises through the gap, the defect's charge goes from +2 to +1, then 0, then −2. (+2/+1) lies 0.62 eV above the valence-band top and 4.89 eV below the conduction-band bottom. (+1/0) lies 0.85 eV above the valence-band top and 4.66 eV below the conduction-band bottom. (0/−2) lies 5.19 eV above the valence-band top and 0.32 eV below the conduction-band bottom. It takes more than one electron at once (negative U), and there the charge −1 lies 0.33 eV higher.", "Counting from the valence-band top, the study from r²SCAN+rVV10's energies, in the same gap, has (+2/+1) at 0.43 eV; (+1/0) at 0.86 eV; (0/−2) at 5.12 eV.", "At a charge of +2, it has 4 N at 1.71 to 1.98 Å, where B had 3 N at 1.44 Å, and lies 0.8 Å off the site. At a charge of +1, with one unpaired electron and 48% of the atoms' spin on one As and one N, it has 3 N at 1.75 Å, where B had 3 N at 1.44 Å, and lies 0.7 Å off the site. At a charge of 0, it has 3 N at 1.81 Å, where B had 3 N at 1.44 Å, and lies 0.7 Å off the site. At a charge of −2, it has 2 N at 1.88 Å and 1 B at 2.23 Å, where B had 3 N at 1.44 Å (of which 1 N is now 2.76 Å away), and lies 1.1 Å off the site, and one N atom has moved 1.1 Å off its site.", "The defect's own relaxation in HSE06 gained 0.02 eV at +2, 0.03 eV at +1, 0.02 eV at 0, 0.03 eV at −1, 0.03 eV at −2, 0.04 eV at −3 and 0.04 eV at −4.", "At a charge of +1 the defect can capture an electron from the conduction-band bottom, which frees 4.66 eV. The atoms then move, by 2.0 amu^½ Å in mass-weighted distance, and give 0.84 eV to phonons, so the emission peaks at 3.82 eV. Of that relaxation, 0.13 eV is the correction for the cell's size, mostly for the ions' polarisation beyond it. The motion and its forces are only those within the cell. By the forces that set off that motion, the phonons' mean energy is 94 meV, and so the Huang–Rhys factor is 9.0. That makes the band 0.66 eV wide at half its height in the cold, and 0.68 eV at 300 K. The two states' parabolas cross 4.3 eV up, which is the classical barrier to capture without light. Any error in HSE06's gap passes into these energies. Stiff modes rule the phonons' mean energy, so the Huang–Rhys factor is a lower bound. This hybrid's light, as it's calculated here, wasn't checked against measurement.", "The charge +1 is stable by only 0.11 eV, which is within this method's error, so it may not be stable at all. HSE06 often makes so wide a gap too narrow, by a few tenths of an eV or, in the widest, by over 2 eV, so levels may lie further from one edge or both than is given, and one just inside the true gap may be missed."], "on DD-RSH-CAM": ["Our DFT code then relaxed the perfect cell and seven of the defect's structures in DD-RSH-CAM, on the same lattice but without dispersion forces. The perfect cell's atoms hardly moved. The valence-band top is the perfect cell's highest level, moved by DD-RSH-CAM's step from its k-point to the true top, and the gap of 6.7 eV is DD-RSH-CAM's by our DFT code. DD-RSH-CAM's share of exact exchange falls from 100% at short range to 26% at long range, which is the inverse of the crystal's electronic permittivity, and is half way between at 0.3 Å.", "At each structure's end our DFT code searched for a lower electronic state, with the net spin free. The atoms were held in that search, so it can miss a state that is lower only once they have moved. For the states that count it found none more than 0.03 eV lower.", "With r²SCAN+rVV10, VASP also relaxed the states that are stable or nearly so in a larger supercell, of 200 atoms whose images lie 12.5 Å apart, and corrected them likewise. That changed their energies by 0.00 eV at +2, −0.02 eV at +1, −0.04 eV at 0, −0.06 eV at −1 and −0.37 eV at −2. DD-RSH-CAM wasn't run in that cell, and its energies at those charges are given the same changes. A still larger cell might move a level by up to as much again, either way. Any other charge takes the change of the nearest one that was repeated.", "As the Fermi level rises through the gap, the defect's charge goes from +2 to +1, then 0, then −2. (+2/+1) lies 1.37 eV above the valence-band top and 5.36 eV below the conduction-band bottom. (+1/0) lies 1.59 eV above the valence-band top and 5.14 eV below the conduction-band bottom. (0/−2) lies 6.08 eV above the valence-band top and 0.65 eV below the conduction-band bottom. It takes more than one electron at once (negative U), and there the charge −1 lies 0.28 eV higher.", "Counting from the valence-band top, the study from r²SCAN+rVV10's energies, in HSE06's gap of 5.5 eV, has (+2/+1) at 0.43 eV; (+1/0) at 0.86 eV; (0/−2) at 5.12 eV. That puts (+2/+1) 5.08 eV, (+1/0) 4.65 eV and (0/−2) 0.39 eV below HSE06's conduction-band bottom.", "At a charge of +2, it has 4 N at 1.70 to 1.98 Å, where B had 3 N at 1.44 Å, and lies 0.8 Å off the site. At a charge of +1, with one unpaired electron and 36% of the atoms' spin on one As, it has 3 N at 1.74 Å, where B had 3 N at 1.44 Å, and lies 0.7 Å off the site. At a charge of 0, it has 3 N at 1.80 Å, where B had 3 N at 1.44 Å, and lies 0.7 Å off the site. At a charge of −2, it has 2 N at 1.86 Å, where B had 3 N at 1.44 Å (of which 1 N is now 2.75 Å away), and lies 1.1 Å off the site, and one N atom has moved 1.1 Å off its site.", "The defect's own relaxation in DD-RSH-CAM gained 0.04 eV at +2, 0.08 eV at +1, 0.05 eV at 0, 0.04 eV at −1, 0.07 eV at −2, 0.09 eV at −3 and 0.10 eV at −4.", "At a charge of +1 the defect can capture an electron from the conduction-band bottom, which frees 5.14 eV. The atoms then move, by 1.9 amu^½ Å in mass-weighted distance, and give 0.94 eV to phonons, so the emission peaks at 4.20 eV. Of that relaxation, 0.13 eV is the correction for the cell's size, mostly for the ions' polarisation beyond it. The motion and its forces are only those within the cell. By the forces that set off that motion, the phonons' mean energy is 94 meV, and so the Huang–Rhys factor is 10. That makes the band 0.70 eV wide at half its height in the cold, and 0.72 eV at 300 K. The two states' parabolas cross 4.7 eV up, which is the classical barrier to capture without light. Any error in DD-RSH-CAM's gap passes into these energies. Stiff modes rule the phonons' mean energy, so the Huang–Rhys factor is a lower bound. This hybrid's light, as it's calculated here, wasn't checked against measurement.", "The charge +1 is stable by only 0.11 eV, which is within this method's error, so it may not be stable at all."]}, "run_times": ["HSE06 single point, with a search for lower states, in our DFT code (96 atoms): 127 s on 8 vCPUs (AMD EPYC).", "HSE06 relaxation, with a search for lower states, in our DFT code (96 atoms): 59 s on 8 vCPUs (AMD EPYC).", "HSE06 band edges of the host in our DFT code (4 atoms): 4 s on 16 vCPUs (AMD EPYC).", "HSE06 relaxation, with a search for lower states, in our DFT code, 7 runs (96 atoms): 12 to 49 s each on one H200.", "DD-RSH-CAM single point, with a search for lower states, in our DFT code (96 atoms): 214 s on 8 vCPUs (AMD EPYC).", "DD-RSH-CAM relaxation, with a search for lower states, in our DFT code (96 atoms): 92 s on 8 vCPUs (AMD EPYC).", "DD-RSH-CAM band edges of the host in our DFT code (4 atoms): 5 s on 16 vCPUs (AMD EPYC).", "DD-RSH-CAM relaxation, with a search for lower states, in our DFT code, 7 runs (96 atoms): 19 to 39 s each on one H200.", "HSE06 single point, with a search for lower states, in our DFT code (96 atoms): 8 s on one H200.", "DD-RSH-CAM single point, with a search for lower states, in our DFT code (96 atoms): 10 s on one H200.", "HSE06 single point of a reference in our DFT code, 2 runs (2 to 12 atoms): 19 to 65 s each on 8 vCPUs (AMD EPYC).", "r²SCAN+rVV10 single point, with a search for lower states, in our DFT code, 5 runs (96 atoms): 38 to 99 s each on 8 vCPUs (AMD EPYC).", "r²SCAN+rVV10 single point of a reference in our DFT code, 2 runs (2 to 12 atoms): 7 to 17 s each on 8 vCPUs (AMD EPYC, Intel Xeon).", "G₀W₀ of the host in our DFT code (4 atoms): 4 s on 32 vCPUs (AMD EPYC).", "G₀W₀ of a doped supercell in our DFT code, 3 runs (96 atoms): 34 to 88 s each on 16 vCPUs (AMD EPYC)."]}